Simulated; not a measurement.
{"formula": "YFe3Si2", "space_group": "P6/mmm", "property": "optical response and colour of a metal", "method": {"name": "r²SCAN", "program": "dft", "known_error": "In our tests on 21 metals, its reflectance near 633 nm missed the measured one by 4 percentage points in the median, but by 19 to 28 in copper, TiN and AuAl₂, and in an earlier test by 38 in VN."}, "notes": ["The spectrum is that of independent particles, without local fields or spin–orbit coupling. The free electrons' damping isn't calculated, but taken as 0.1 eV. The transitions between bands are smeared by 0.1 eV, and their lifetimes, which would smooth peaks and dips, are left out.", "A reflectance is a flat surface's at normal incidence, and the colour is that of its mirror reflection in daylight. They and ε are means over polarisations. The film is free-standing and has that mean ε, and the sunlight is AM1.5G. The sphere is far smaller than the wavelength, and a value for a range is a mean over photon energy. The dip is the lowest clear local minimum from 390 to 750 nm, and its place is only rough.", "These are the figures of the magnetic order that is given, and can change much with that order. The plasma energy and colour can be far off if the moments are false.", "The lowest plasmon is taken as the first energy at which ε₁ rises through zero with an ε₂ under 2, or under 5 if that zero is sharp. The strongest peak of energy loss can lie far higher. Over 8 eV ε₁ often grazes zero, so the plasmon can be many eV wide, and another zero could have counted. Its energy hasn't been tested against measurement.", "The remaining notes are on the crystal's structure and ground state.", "r²SCAN puts the magnetic metals Cr, Fe and Co too low in energy beside many of their compounds, so one that has been made can seem unstable, most of all where that element is among its competing phases.", "r²SCAN can give a metal moments that are too large, or that the real one lacks, and can choose the wrong order."], "structure": {"cell": {"a": 5.119, "c": 3.793}, "sites": [["Y", "1a", 0, 0, 0], ["Fe", "3g", 0.5, 0, 0.5], ["Si", "2c", "1/3", "2/3", 0]], "relaxed_in": "r²SCAN", "starting_structure": "a calculated one from the Alexandria database"}, "values": {"unscreened_plasma_energy_of_free_electrons_eV": 1.69, "least_unscreened_plasma_energy_over_polarisations_eV": 1.62, "polarisation_of_plasmon_and_onset": "along c", "lowest_plasmon_eV": 17.88, "interband_onset_eV": null, "reflectance_percent": {"450 nm": 50, "550 nm": 49, "633 nm": 56, "650 nm": 56}, "permittivity_at_633_nm": {"ε1": -1.5, "ε2": 23}, "dip_in_reflectance": {"wavelength_nm": 510, "reflectance_percent": 46}, "interband_ε2": {"0.5 eV": 58, "0.75 eV": 67, "1 eV": 42, "1.25 eV": 30, "1.5 eV": 28, "2 eV": 22, "3 eV": 13, "5 eV": 9.0}, "plasmonic_quality_−ε1/ε2_at_633_nm": 0.07, "colour_CIELAB": {"L*": 77, "a*": 7, "b*": 2, "C*": 7}, "sunlight_absorbed_by_an_opaque_piece_percent": 44, "daylight_through_a_10_nm_film_percent": 26, "width_of_hyperbolic_range_eV": 0.0, "absorption_of_a_small_sphere_in_water_um2_per_um3": {"400 to 700 nm": 16, "700 to 1350 nm": 5.0}, "mean_interband_ε2_from_800_to_2500_nm": 45}, "ground_state": {"method": "r²SCAN", "program": "dft", "energy_above_hull_meV_per_atom": 35, "magnetic_order": "antiferromagnetic"}, "notes_on_the_results": {"notes": ["The free electrons' plasma energy is 1.69 eV (1.6 across c and 1.8 along c). The plasmon is given for light polarised along c, where the crystal conducts best. That polarisation's ε₁ first rises through zero at 0.14 eV, but with an ε₂ of 119 that is too damped to count as a plasmon. The lowest zero that is sharp, or has little loss, is the plasmon at 17.88 eV.", "Up to 8 eV, the mean ε₂ of the transitions between bands has a local peak of 75 at 0.6 eV. For light polarised along c, the ε₂ of the transitions between bands is already over 1 at 0.3 eV, the lowest energy that is looked at, so no onset is given. A clear window, in which it stays under 1 just above the plasmon, is looked for only where the plasmon lies under 5 eV.", "At 633 nm, by axis, ε is 0.52 + 18i across c and −5.6 + 32i along c. Depending on the polarisation, it reflects 52% across c and 64% along c, a contrast of 12 points.", "The absorption of a small sphere of it in water has no strong, clear peak between 0.5 and 5 eV, but rises to 45 μm² per μm³ by 5 eV. The sphere's plasmon needs ε₁ near −3.5 and a small ε₂.", "From 2.25 eV to 3.97 eV, ε₁ is negative for one polarisation and positive for another, and that is the widest of several such stretches. But to count as hyperbolic it has to be larger in size than ε₂ in both, and no such range is 0.05 eV wide. Within that stretch it comes nearest at 3.68 eV, where ε is 3.1 + 8.9i across c and −4.3 + 7.9i along c.", "The remaining notes are on the crystal's structure and ground state.", "The crystal lies 35 meV per atom above another structure of this formula, one from Alexandria in space group P6_3/mmc."]}, "run_times": {"this_property": ["r²SCAN single point with independent-particle optics (12 atoms, 700 k-points, 162 bands, k·p interpolation between the k-points, spin-polarised): 94 s on 16 vCPUs (Intel Xeon)."]}}